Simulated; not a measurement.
{"material": "amorphous SiO₂/largely crystalline HfO₂ with an oxide layer of 75% Lu and 25% Al", "family": "dipole layers between amorphous silica and largely crystalline hafnia", "design": {"dopant": "Al", "codopant": "Lu", "share": 75}, "added_cations_1e14_per_cm2": {"Al": 1.81, "Lu": 5.44}, "method": "Learned potentials made this structure. NEP89 quenched the two films, and PET-MAD relaxed them, and then, with every mass set to 25 u, melted the middle of the stack at 5000 K, held it at 3200 K for 4.5 ps, cooled it to 1400 K in 9 ps and then to 100 K, and relaxed it. r²SCAN at 500 eV (PAW, Γ point, dipole correction) then relaxed it for up to 12 steps, towards 0.12 eV/Å. Atoms tagged 0 stayed where the potentials put them, and those tagged 2 moved as one body. The undoped stacks' and crystalline oxides' values were calculated beforehand in the DFT code, with the same PAW files. A threshold shift is the vacuum step of a blank, which is the same stack with a layer of HfO₂, less this stack's.", "check_against_measurements": "This method missed its check: for six elements, differences between mean shifts were 0.32 V off, where 0.25 was allowed and predicting no change gives 0.44. That supports a large change's direction, and not its size. The other quantities are unchecked. Measured with Al alone, in other stacks: +40 mV for each 10¹⁴/cm² (Suarez-Segovia et al., IEEE Electron Device Letters), and +0.12 V for 0.56 nm of its oxide (Zheng et al., IEEE Transactions on Electron Devices, 2022). No measured shift was compared for Lu.", "limits": "There is no silicon channel, gate metal or fixed charge, and the layer was put at the interface by hand. The potentials have no explicit long-range electrostatics. PET-MAD's energies favour large dipoles more than r²SCAN's do, so it probably exaggerates differences between layers. The slab's free faces can set its gap. The melt's height is fixed by an assumed volume for each oxide, which the added thickness mostly repeats.", "note": "This is one small glass. Its step scatters from glass to glass by 0.6 to 1.2 V, depending on the layer, so only the mean of many is a prediction. A state's shares are as the DFT code divides it among the atoms, and another division would give other shares.", "zero_of_the_shifts": "The blank only adds HfO₂ to HfO₂, which should shift nothing, yet its vacuum step lies 0.26 ± 0.05 V from that of the stack with no layer, for an unknown cause. So the zero of these shifts is unsure by about that much, and those from the blank were mostly more negative than the measured ones. This layer's mean shift is negative from the blank and positive from the stack with no layer, so the calculation doesn't show which way it moves a threshold.", "threshold_shift_of_all_cells_V": {"mean": -0.116, "standard_error": 0.075, "cells": 128, "mean_from_the_stack_with_no_layer": 0.149}, "r2SCAN": {"vacuum_step_hafnia_less_silica_eV": -2.643, "slab_gap_eV": 3.63, "highest_filled_state_shares": {"O": 0.93, "Si": 0.03, "Hf": 0.0, "Lu": 0.04, "Al": 0.0}, "lowest_empty_state_shares": {"O": 0.43, "Si": 0.0, "Hf": 0.57, "Lu": 0.0, "Al": 0.0}, "threshold_shift_V": 0.818, "largest_force_left_eV_per_angstrom": 0.135, "dopants": {"Al": {"effective_coordination_number": 4.88, "oxygen_bond_angstrom": 1.845, "share_of_its_oxygens_on_Si": 0.4, "share_of_its_oxygens_on_Hf": 0.7}, "Lu": {"effective_coordination_number": 4.93, "oxygen_bond_angstrom": 2.182, "share_of_its_oxygens_on_Si": 0.39, "share_of_its_oxygens_on_Hf": 0.61}}, "Si_O_Si_bridges": 42, "oxygens_on_one_Si": 12, "O_O_bonds": 0}, "structure_from_the_learned_potentials": {"cell_angstrom": [10.5, 10.5, 29.0], "elements": "O Si O O O O O O Si Si O O O Si O O O Si O O Si O O O Si Si O Si Si Si Si O O O O O O Si Si O Si O Si O O O O O Si Si O O O Si O O O Si O O Si O Si O O Si Si O O O O O Hf O O O Hf O O O O O O O O O Hf O Hf O O O O O O O Hf O O O O O Hf O Hf O O O Hf O Hf Hf Hf O O O Hf O Hf Hf O O O Hf Hf O Hf O Hf O O Hf O O O Hf O Hf Hf Hf O Hf O O O Lu Lu O Al O O O O Lu Lu Lu Al O O O Lu O O O", "tags": "11000011000111110101000110110001100010001001010111000100100101010110100021211122221122221212212211122111121222221212111121122122212211111212211111111111111111111111", "positions_angstrom": [[10.146, 6.394, 12.289], [0.831, 1.036, 9.386], [7.84, 9.416, 5.806], [8.157, 5.403, 7.596], [1.144, 0.239, 6.053], [3.814, 4.537, 5.794], [6.402, 8.759, 10.364], [6.545, 0.893, 9.923], [5.002, 1.686, 6.329], [2.759, 5.348, 6.756], [5.724, 2.92, 5.583], [5.293, 5.002, 15.117], [4.224, 10.068, 9.941], [7.837, 10.046, 14.022], [3.821, 4.496, 12.031], [5.489, 7.539, 12.638], [7.448, 3.324, 9.104], [9.321, 6.671, 10.9], [1.737, 1.59, 8.175], [2.92, 1.034, 11.771], [8.158, 5.497, 5.968], [0.932, 2.723, 5.855], [3.029, 6.828, 6.175], [9.216, 5.312, 9.888], [6.752, 8.121, 11.787], [9.995, 9.21, 8.859], [9.825, 8.15, 10.181], [1.425, 1.682, 11.982], [6.322, 9.556, 6.372], [4.019, 7.942, 6.79], [8.679, 4.283, 8.646], [5.273, 5.621, 10.164], [7.803, 6.958, 11.473], [1.177, 5.092, 6.655], [6.14, 9.698, 7.99], [0.122, 8.522, 5.81], [9.998, 10.268, 16.557], [4.744, 5.787, 8.652], [5.435, 4.437, 6.037], [9.903, 0.354, 8.908], [5.223, 4.324, 11.199], [5.652, 0.36, 5.712], [0.051, 3.935, 6.433], [5.071, 3.067, 10.17], [9.838, 3.474, 7.828], [6.377, 4.029, 12.255], [8.956, 8.503, 7.846], [1.579, 10.298, 10.106], [2.957, 10.093, 10.956], [6.161, 2.324, 9.25], [4.578, 7.365, 8.227], [5.369, 8.294, 5.959], [9.338, 4.465, 5.479], [4.872, 8.191, 13.995], [8.583, 6.984, 5.568], [2.973, 9.179, 6.7], [0.677, 2.115, 10.584], [1.333, 9.26, 6.657], [5.412, 1.902, 7.874], [9.404, 9.491, 14.07], [9.041, 8.372, 6.224], [7.25, 9.372, 12.706], [1.845, 1.586, 6.556], [2.146, 10.087, 14.746], [5.596, 4.886, 7.6], [3.151, 3.646, 13.212], [5.8, 9.988, 9.542], [3.397, 1.702, 6.146], [2.669, 8.887, 11.948], [3.217, 5.222, 8.339], [0.969, 8.95, 8.214], [6.674, 5.241, 5.339], [6.529, 7.899, 23.235], [3.246, 6.385, 16.738], [10.486, 6.161, 23.608], [1.496, 5.471, 18.943], [6.852, 5.916, 16.004], [8.76, 9.981, 19.833], [2.427, 9.657, 23.656], [5.232, 9.648, 23.605], [2.746, 4.402, 21.832], [0.026, 4.413, 21.645], [6.907, 0.57, 17.777], [6.789, 4.394, 17.656], [2.428, 6.151, 23.65], [8.002, 0.903, 21.844], [6.528, 0.9, 23.232], [7.674, 9.653, 23.661], [7.805, 4.248, 19.426], [0.033, 0.904, 21.648], [6.265, 7.274, 17.725], [10.478, 2.664, 23.599], [2.752, 0.902, 21.84], [9.182, 7.99, 17.543], [5.283, 7.894, 21.647], [8.004, 7.907, 21.851], [0.024, 6.482, 17.677], [9.527, 5.053, 18.725], [0.533, 7.926, 15.251], [5.275, 4.399, 21.639], [2.422, 2.656, 23.65], [4.227, 9.745, 16.613], [5.629, 2.464, 17.694], [5.927, 9.301, 19.339], [3.851, 0.75, 15.002], [0.034, 7.918, 21.656], [9.234, 2.844, 20.031], [7.998, 4.408, 21.838], [3.866, 6.151, 22.122], [7.669, 2.653, 23.65], [9.116, 6.157, 22.135], [1.278, 4.405, 23.228], [0.546, 3.721, 19.6], [5.281, 0.895, 21.644], [1.183, 8.109, 18.057], [5.231, 6.144, 23.6], [6.074, 9.246, 17.01], [0.816, 2.852, 17.856], [6.112, 7.341, 19.738], [3.378, 5.41, 18.435], [5.227, 2.652, 23.597], [5.711, 7.643, 15.323], [1.417, 0.128, 18.82], [1.284, 7.907, 23.238], [1.279, 0.906, 23.233], [3.931, 3.675, 17.791], [3.868, 9.652, 22.127], [7.674, 6.15, 23.659], [9.112, 2.657, 22.125], [3.414, 7.47, 14.342], [10.484, 9.665, 23.619], [3.862, 2.653, 22.121], [2.287, 2.819, 20.006], [7.925, 1.168, 14.068], [4.468, 1.253, 18.751], [10.271, 9.645, 18.398], [7.826, 4.475, 14.932], [6.524, 4.401, 23.227], [2.544, 1.638, 18.376], [9.12, 9.657, 22.139], [2.753, 7.904, 21.843], [6.958, 0.494, 19.754], [4.868, 9.8, 13.991], [7.562, 6.115, 20.13], [0.514, 0.662, 12.852], [9.661, 5.378, 14.27], [1.027, 8.94, 13.284], [7.488, 9.483, 15.542], [3.786, 5.889, 15.105], [4.122, 2.474, 13.786], [8.495, 6.915, 15.296], [0.375, 5.419, 16.103], [5.516, 1.826, 15.821], [10.054, 1.1, 14.745], [1.408, 3.565, 15.94], [6.412, 3.1, 14.139], [9.334, 8.538, 15.708], [10.327, 3.15, 14.748], [6.68, 2.526, 19.554], [2.714, 4.642, 14.461], [2.349, 8.508, 16.231], [1.71, 3.054, 12.787], [2.606, 1.744, 16.291], [4.381, 6.306, 19.877]]}, "structure_after_r2SCAN": {"cell_angstrom": [10.5, 10.5, 29.0], "elements": "O Si O O O O O O Si Si O O O Si O O O Si O O Si O O O Si Si O Si Si Si Si O O O O O O Si Si O Si O Si O O O O O Si Si O O O Si O O O Si O O Si O Si O O Si Si O O O O O Hf O O O Hf O O O O O O O O O Hf O Hf O O O O O O O Hf O O O O O Hf O Hf O O O Hf O Hf Hf Hf O O O Hf O Hf Hf O O O Hf Hf O Hf O Hf O O Hf O O O Hf O Hf Hf Hf O Hf O O O Lu Lu O Al O O O O Lu Lu Lu Al O O O Lu O O O", "tags": "11000011000111110101000110110001100010001001010111000100100101010110100021211122221122221212212211122111121222221212111121122122212211111212211111111111111111111111", "positions_angstrom": [[10.25, 6.379, 12.187], [0.826, 1.052, 9.39], [7.84, 9.416, 5.806], [8.157, 5.403, 7.596], [1.144, 0.239, 6.053], [3.814, 4.537, 5.794], [6.494, 8.828, 10.334], [6.544, 0.938, 9.939], [5.002, 1.686, 6.329], [2.759, 5.348, 6.756], [5.724, 2.92, 5.583], [5.537, 5.329, 15.008], [4.25, 10.102, 9.845], [8.087, 10.254, 13.83], [4.052, 4.774, 11.975], [5.614, 7.718, 12.607], [7.448, 3.324, 9.104], [9.381, 6.672, 10.845], [1.737, 1.59, 8.175], [3.066, 1.256, 11.571], [8.158, 5.497, 5.968], [0.932, 2.723, 5.855], [3.029, 6.828, 6.175], [9.239, 5.309, 9.865], [6.893, 8.194, 11.73], [9.995, 9.21, 8.859], [9.845, 8.159, 10.16], [1.614, 1.931, 11.894], [6.322, 9.556, 6.372], [4.019, 7.942, 6.79], [8.679, 4.283, 8.646], [5.437, 5.719, 10.088], [7.881, 6.975, 11.461], [1.177, 5.092, 6.655], [6.14, 9.698, 7.99], [0.122, 8.522, 5.81], [10.272, 10.78, 16.439], [4.744, 5.787, 8.652], [5.435, 4.437, 6.037], [9.903, 0.354, 8.908], [5.39, 4.443, 11.103], [5.652, 0.36, 5.712], [0.051, 3.935, 6.433], [5.087, 3.154, 10.15], [9.838, 3.474, 7.828], [6.603, 4.153, 12.079], [8.956, 8.503, 7.846], [1.592, 10.337, 10.146], [3.038, 10.241, 10.897], [6.151, 2.351, 9.239], [4.578, 7.365, 8.227], [5.369, 8.294, 5.959], [9.338, 4.465, 5.479], [5.109, 8.466, 13.952], [8.583, 6.984, 5.568], [2.973, 9.179, 6.7], [0.706, 2.186, 10.553], [1.333, 9.26, 6.657], [5.412, 1.902, 7.874], [9.677, 9.749, 13.966], [9.041, 8.372, 6.224], [7.527, 9.416, 12.613], [1.845, 1.586, 6.556], [2.542, 10.335, 14.806], [5.596, 4.886, 7.6], [3.356, 3.916, 13.114], [5.835, 10.03, 9.521], [3.397, 1.702, 6.146], [2.876, 9.126, 12.013], [3.217, 5.222, 8.339], [0.969, 8.95, 8.214], [6.674, 5.241, 5.339], [6.863, 8.492, 23.057], [3.541, 6.643, 16.783], [10.82, 6.753, 23.43], [1.654, 6.044, 18.696], [7.098, 6.285, 15.899], [9.12, 10.551, 19.724], [2.761, 10.249, 23.478], [5.566, 10.24, 23.427], [3.08, 4.994, 21.654], [0.36, 5.005, 21.467], [7.281, 1.052, 17.624], [7.025, 4.864, 17.518], [2.762, 6.743, 23.472], [8.336, 1.495, 21.666], [6.862, 1.492, 23.054], [8.008, 10.245, 23.484], [8.079, 4.791, 19.257], [0.367, 1.496, 21.47], [6.569, 7.705, 17.595], [10.812, 3.256, 23.421], [3.086, 1.494, 21.662], [9.414, 8.591, 17.508], [5.617, 8.486, 21.469], [8.338, 8.499, 21.673], [0.252, 7.018, 17.302], [9.738, 5.53, 18.398], [0.798, 8.313, 15.444], [5.609, 4.991, 21.461], [2.756, 3.248, 23.472], [4.602, 10.117, 16.583], [5.953, 2.926, 17.513], [6.324, 9.777, 19.175], [4.172, 1.048, 14.931], [0.368, 8.51, 21.478], [9.511, 3.42, 19.875], [8.332, 5.0, 21.661], [4.2, 6.743, 21.944], [8.003, 3.245, 23.472], [9.45, 6.749, 21.957], [1.612, 4.997, 23.05], [0.757, 4.329, 19.316], [5.615, 1.488, 21.466], [1.425, 8.592, 17.996], [5.565, 6.736, 23.422], [6.46, 9.677, 16.93], [1.07, 3.249, 17.728], [6.364, 7.814, 19.556], [3.564, 5.589, 18.495], [5.561, 3.244, 23.42], [6.075, 8.0, 15.205], [1.789, 0.646, 18.743], [1.618, 8.499, 23.06], [1.613, 1.498, 23.055], [4.261, 4.058, 17.464], [4.202, 10.244, 21.949], [8.008, 6.742, 23.482], [9.446, 3.249, 21.947], [3.68, 7.758, 14.424], [10.818, 10.257, 23.441], [4.196, 3.245, 21.943], [2.767, 3.745, 19.587], [8.086, 1.379, 13.792], [4.811, 1.735, 18.645], [10.612, 10.163, 18.286], [8.02, 4.83, 14.79], [6.858, 4.993, 23.049], [2.9, 2.144, 18.218], [9.454, 10.249, 21.961], [3.087, 8.497, 21.666], [7.294, 1.023, 19.583], [5.151, 10.078, 13.9], [7.854, 6.662, 19.974], [0.831, 0.968, 12.939], [9.885, 5.603, 14.17], [1.357, 9.298, 13.434], [7.82, 9.838, 15.42], [3.992, 6.131, 15.13], [4.319, 2.726, 13.663], [8.908, 7.196, 15.46], [0.74, 5.732, 15.902], [5.831, 2.15, 15.687], [10.106, 1.478, 14.626], [1.626, 3.853, 15.778], [6.599, 3.456, 14.021], [9.565, 8.998, 15.689], [10.505, 3.482, 14.604], [6.992, 3.039, 19.379], [2.965, 4.906, 14.371], [2.783, 8.824, 16.33], [1.931, 3.345, 12.617], [2.912, 2.082, 16.19], [4.613, 6.781, 19.718]]}, "run_times": ["melt and quench of 2 cells with the learned potential PET-MAD, 64 runs (164 atoms): 2,341 to 5,345 s each on 4 vCPUs (AMD EPYC, Intel Xeon).", "r²SCAN relaxation, 128 runs (164 atoms): 129 to 1,800 s each on 16 vCPUs (AMD EPYC, Intel Xeon).", "HSE06 single point, 4 runs (164 atoms): 453 to 1,175 s each on 16 vCPUs (AMD EPYC, Intel Xeon)."]}